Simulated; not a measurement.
{"subject": "A step of wet etching: the Mo–O bond of MoO₂(OH)–OMoO₂OH, attacked in water by F⁻, with 3 further water molecules", "context": "The cluster is a free molecule that stands for one site of MoO₃, as on the metal in an oxidising bath, with no lattice to hold it. A metal starts with at most four neighbours here, fewer than it has in many solids, and so may react far more easily than its film. Its levels include its uptake of water, which is taken to be fast, so they aren't like for like with a nonmetal's. It can take up only the case's own few waters, which it shares with any second metal, so it may still have too few. The etchant is met in ammonium fluoride and buffered HF. Clusters and etchants are crossed systematically, so this needn't be a workable etch, and one step's rate isn't a film's etch rate.", "cluster_smiles": "[O]=[Mo](=[O])([OH])[O:2][Mo:1](=[O])(=[O])[OH]", "etchant_smiles": "[F-:3]", "numbered_atoms": "1 is the centre, 2 leaves it, and 3 or an atom like it attacks. Protons on N, O, S and halogens are free to move, so the names are of the starting forms.", "total_charge": -1, "method": {"search": "A learned potential (OrbMol-v2), with a correction for the solvent that we fitted to DFT, searched at random for the complexes, intermediates and saddles, with protons passing directly or by way of the other molecules. It kept only paths on which the named etchant breaks the named bond, though a water may bind the centre too, and which leave the cluster's other bonds whole. So an attack by another of the molecules, on another bond or on a capping group may be faster. It also left out structures with a further bridge to a metal, which can be much lower. Most of that search ran on a quicker network that we taught to copy the potential, which then refined the lowest. A second search tried more of the waters on each metal, and other ways of sharing them and their protons, at the minima and saddles of the likelier paths, and a third did so again at those that then seemed to decide the barrier. DFT converged those that seemed clearly lower, and ωB97M-V chose among them. B3LYP-D4 binds each of a metal's ligands about 10 kJ/mol more weakly than ωB97M-V. That, and its liking for H₃O⁺, were then allowed for in choosing those forms, the paths and the side wells. All structures are closed shells, so no path by way of radicals, or of the solid's own electrons and holes, was searched.", "structures_and_vibrations": "B3LYP-D4 in PySCF, in a C-PCM continuum of water with SMD's radii (but at least 2 Å for metals), then converged the lowest candidates, followed each saddle downhill to both its ends by relaxations in short steps, and gave the vibrations, by differences of its forces. Its basis is def2-SVP on H to F, and def2-TZVP on heavier atoms without the main groups' f functions, with diffuse functions on N, chalcogens and halogens. Every structure, vibration and energy here is from DFT or beyond. ", "energies": "Final energies are single points by PySCF, in the def2-TZVPD basis with density fitting, in SMD's continuum of water at 25 °C, with SMD18's radii for Br and I and at least 2 Å for each metal. Elements past Kr have def2's scalar-relativistic core potentials, and there is no other relativity, no spin–orbit coupling and no counterpoise correction. The second continuum is C-PCM, with 1.2 times the van der Waals radii (1.32 Å for H, and at least 2.4 Å for metals) and no surface tensions. The values in a vacuum are on the same structures. There most ions with two or more negative charges don't bind their last electrons, which only the basis holds in. CCSD(T) is a composite estimate of its basis limit in a vacuum, with ωB97M-V's solvation energy added: Hartree–Fock in quadruple zeta, MP2's correlation extrapolated from triple and quadruple zeta (both by PySCF), and Psi4's DLPNO-CCSD(T) less its local MP2 in triple zeta, with its normal cut-offs, but for a tight one on pairs and looser ones on triples. The bases are jun-cc-pV(n+d)Z for H, B to F and Al to Cl, cc-pwCVnZ for the d block, and aug-cc-pwCVnZ less its highest diffuse shell for the heavier p block, with core potentials from Cu on. The d block's outer cores and the heavier p block's d shells are correlated, and other cores are frozen. On 14 small reactions of ours, the local approximation was 0.014 eV (0.6% of their mean size) from canonical CCSD(T) on average, and at most 0.04 eV (3%), and bound every complex a little too weakly.", "charges_and_bond_orders": "Charges, Wiberg's bond orders (both in intrinsic atomic orbitals) and frontier levels are ωB97M-V's in SMD. Atoms are numbered by their lines in that point's own structure, and angles are in degrees.", "free_energies": "A free energy adds to each method's energy the zero-point and thermal terms of a rigid rotor and harmonic oscillator, with Grimme's free-rotor entropy for soft modes, at 1 mol/L. Each state is the lowest arrangement that was found for it, with no symmetry number or entropy of conformers, so values are for one bond. Changes of conformer and of hydrogen bonds, the moves of protons away from an intermediate's centre or within the reactants' and products' complexes, and a metal's uptake of water are all taken to be fast.", "barriers_and_rates": "The barrier is the largest rise in free energy along the path, from the separate reactants, their complex, or any intermediate that is reached before that rise's top. B3LYP-D4, with estimated thermal terms, judges which minima off the path are so reached. But where such a minimum seemed deep enough to raise the barrier, and its way in lay within about 30 kJ/mol of that top, ωB97M-V at 25 °C settles it for all methods. Every method's barrier is along the path that is lowest by ωB97M-V, which needn't be its own lowest. Rates are Eyring's, with no tunnelling or recrossing. The continuum is that of pure water at 25 °C at every temperature, which is a rough stand-in for a hot or concentrated bath, and its own entropy is counted in the energy. Bringing molecules together costs a gas's entropy here, so a barrier from the separate reactants probably grows too fast with temperature, by roughly 15 kJ/mol in 100 K, and these rates give no reliable activation energy."}, "known_errors": "These calculations missed their check against measurements, in every method. On 31 measured rates of molecules in water, ωB97M-V's barriers are 13 kJ/mol (17%) off on average, which is over a hundredfold in rate. It orders 49 of 53 clearly different pairs of molecules' rates rightly, but its differences are about as far off as the measured ones are large. Against 19 etch rates of Si, Ge and their compounds, each taken as one site's barrier, it's 27 kJ/mol (30%) off, and orders only 16 of 21 clear pairs rightly, so it doesn't predict selectivities. Its 22 activation energies are 30 kJ/mol (51%) too low on average. No molecule tested an oxidation, fluoride's attack on Si, or any bond of Si or Ge but Si–O, and nothing tested HfO₂, ZrO₂, a low-k film or any III–V compound but AlN. For metals, ωB97M-V's barriers are 15 kJ/mol (29%) too low on average for eight exchanges on dissolved Al and Ga. Against nine etch rates of metals' oxides they are 44 (54%) too low, and order only 8 of 14 clear pairs rightly. In our own tests, three new searches in place of the one, with an earlier and less thorough way of following them up, moved 102 barriers by 4 kJ/mol (6%) on average, 13 of them by over 10, and by at most 26. Converging and vibrating the structures again in a triple-zeta basis on every atom moved 21 smaller cases' barriers by 1.2 kJ/mol (1.4%) on average, and by at most 4. The forces leave out the grid's response. Adding it, on a finer grid, moved 34 structures' free energies by 0.3 kJ/mol on average (0.4% of a typical barrier), and by at most 3.", "separate_reactants": {"about": "The zero of every level is the cluster alone at 1 mol/L, and the etchant together with its waters at 1 mol/L, each in the continuum. Its metal has taken up no more water there, so the other levels include any that it then binds.", "cluster": {"centre": "Mo6", "centre's_charge": 1.97, "centre's_neighbours": [{"atoms": "Mo6–O5", "group": "O(Mo), which leaves", "length_ang": 1.88, "bond_order": 0.76, "charge": -0.8, "hydrogen_bonds_accepted": 0}, {"atoms": "Mo6–O7", "group": "O", "length_ang": 1.697, "bond_order": 1.72, "charge": -0.62, "hydrogen_bonds_accepted": 0, "angle_from_the_leaving_atom": 110}, {"atoms": "Mo6–O8", "group": "O", "length_ang": 1.695, "bond_order": 1.73, "charge": -0.61, "hydrogen_bonds_accepted": 0, "angle_from_the_leaving_atom": 108}, {"atoms": "Mo6–O9", "group": "OH", "length_ang": 1.867, "bond_order": 0.87, "charge": -0.77, "hydrogen_bonds_accepted": 0, "angle_from_the_leaving_atom": 111}], "highest_filled_eV": -11.493, "lowest_empty_eV": -0.696, "imaginary_modes_counted_as_real_per_cm": ["28i"]}, "etchant_with_its_waters": {"molecules": "F⁻ + 3 H₂O", "highest_filled_eV": -11.043, "imaginary_modes_counted_as_real_per_cm": ["44i"]}}, "mechanism": "binding first: the metal takes a new group, beside its waters or in place of one, and the bond breaks afterwards", "lowest_path_found": [{"point": "the reactants' complex", "molecules": "Mo₂O₇²⁻ + HF + H₃O⁺ + 2 H₂O", "free_energy_at_25_C_kJ_per_mol": {"ωB97M-V": -19.0, "PBE0-D3(BJ)": -44.6, "r²SCAN-D4": -47.9, "LC-ωPBE-D3(BJ)": -19.9, "CCSD(T)": -16.3, "ωB97M-V in C-PCM": -47.0}, "energy_without_thermal_terms_by_ωB97M-V_kJ_per_mol": -103.2, "centre": "Mo6", "centre's_charge": 1.92, "centre's_neighbours": [{"atoms": "Mo6–O5", "group": "O(Mo), which leaves", "length_ang": 1.88, "bond_order": 0.77, "charge": -0.85, "hydrogen_bonds_accepted": 0}, {"atoms": "Mo6–O7", "group": "O", "length_ang": 1.743, "bond_order": 1.42, "charge": -0.75, "hydrogen_bonds_accepted": 1, "angle_from_the_leaving_atom": 110}, {"atoms": "Mo6–O8", "group": "O", "length_ang": 1.761, "bond_order": 1.32, "charge": -0.76, "hydrogen_bonds_accepted": 1, "angle_from_the_leaving_atom": 110}, {"atoms": "Mo6–O9", "group": "O", "length_ang": 1.72, "bond_order": 1.59, "charge": -0.72, "hydrogen_bonds_accepted": 0, "angle_from_the_leaving_atom": 109}]}, {"point": "saddle 1", "what": "Between the two ends of its descents, Mo6–F10 forms and H19 moves from F10 to O12.", "unstable_mode_per_cm": "304i", "that_mode_mostly_changes": ["Mo6–F10"], "free_energy_at_25_C_kJ_per_mol": {"ωB97M-V": -6.9, "PBE0-D3(BJ)": -18.5, "r²SCAN-D4": -31.4, "LC-ωPBE-D3(BJ)": -2.5, "CCSD(T)": -1.1, "ωB97M-V in C-PCM": -29.8}, "energy_without_thermal_terms_by_ωB97M-V_kJ_per_mol": -92.8, "centre": "Mo6", "centre's_charge": 1.93, "centre's_neighbours": [{"atoms": "Mo6–O5", "group": "O(Mo), which leaves", "length_ang": 1.887, "bond_order": 0.76, "charge": -0.84, "hydrogen_bonds_accepted": 0}, {"atoms": "Mo6–O7", "group": "O", "length_ang": 1.716, "bond_order": 1.59, "charge": -0.67, "hydrogen_bonds_accepted": 1, "angle_from_the_leaving_atom": 118}, {"atoms": "Mo6–O8", "group": "O", "length_ang": 1.706, "bond_order": 1.7, "charge": -0.64, "hydrogen_bonds_accepted": 0, "angle_from_the_leaving_atom": 118}, {"atoms": "Mo6–O9", "group": "OH", "length_ang": 1.852, "bond_order": 0.95, "charge": -0.76, "hydrogen_bonds_accepted": 0, "angle_from_the_leaving_atom": 99}, {"atoms": "Mo6–F10", "group": "FH", "length_ang": 2.51, "bond_order": 0.12, "charge": -0.59, "hydrogen_bonds_accepted": 0, "angle_from_the_leaving_atom": 75}], "other_changing_bonds": [{"atoms": "F10–H19", "length_ang": 1.097, "bond_order": 0.45}, {"atoms": "O12–H19", "length_ang": 1.269, "bond_order": 0.37}]}, {"point": "intermediate 1", "what": "an intermediate with the bond whole, and a new group other than water on the metal", "molecules": "Mo₂H₄O₈F⁻ + 2 H₂O", "free_energy_at_25_C_kJ_per_mol": {"ωB97M-V": -47.9, "PBE0-D3(BJ)": -44.4, "r²SCAN-D4": -61.4, "LC-ωPBE-D3(BJ)": -42.0, "CCSD(T)": -52.3, "ωB97M-V in C-PCM": -87.0}, "energy_without_thermal_terms_by_ωB97M-V_kJ_per_mol": -141.4, "centre": "Mo6", "centre's_charge": 1.92, "centre's_neighbours": [{"atoms": "Mo6–O5", "group": "O(Mo), which leaves", "length_ang": 1.9, "bond_order": 0.74, "charge": -0.82, "hydrogen_bonds_accepted": 0}, {"atoms": "Mo6–O7", "group": "O", "length_ang": 1.702, "bond_order": 1.74, "charge": -0.6, "hydrogen_bonds_accepted": 0, "angle_from_the_leaving_atom": 101}, {"atoms": "Mo6–O8", "group": "O", "length_ang": 1.706, "bond_order": 1.73, "charge": -0.61, "hydrogen_bonds_accepted": 0, "angle_from_the_leaving_atom": 99}, {"atoms": "Mo6–O9", "group": "OH₂", "length_ang": 2.34, "bond_order": 0.2, "charge": -0.76, "hydrogen_bonds_accepted": 0, "angle_from_the_leaving_atom": 79}, {"atoms": "Mo6–F10", "group": "F", "length_ang": 1.936, "bond_order": 0.55, "charge": -0.58, "hydrogen_bonds_accepted": 0, "angle_from_the_leaving_atom": 152}, {"atoms": "Mo6–O12", "group": "OH₂", "length_ang": 2.311, "bond_order": 0.21, "charge": -0.78, "hydrogen_bonds_accepted": 0, "angle_from_the_leaving_atom": 83}]}, {"point": "saddle 2", "what": "Between the two ends of its descents, Mo6–O5 breaks and H20 moves from O12 to O3.", "unstable_mode_per_cm": "620i", "that_mode_mostly_changes": ["O12–H20", "O3–H20"], "free_energy_at_25_C_kJ_per_mol": {"ωB97M-V": -12.3, "PBE0-D3(BJ)": -27.2, "r²SCAN-D4": -38.6, "LC-ωPBE-D3(BJ)": -10.1, "CCSD(T)": 1.6, "ωB97M-V in C-PCM": -46.9}, "energy_without_thermal_terms_by_ωB97M-V_kJ_per_mol": -87.3, "centre": "Mo6", "centre's_charge": 1.92, "centre's_neighbours": [{"atoms": "Mo6–O5", "group": "O(Mo), which leaves", "length_ang": 2.878, "bond_order": 0.06, "charge": -0.71, "hydrogen_bonds_accepted": 0}, {"atoms": "Mo6–O7", "group": "O", "length_ang": 1.737, "bond_order": 1.45, "charge": -0.75, "hydrogen_bonds_accepted": 1, "angle_from_the_leaving_atom": 77}, {"atoms": "Mo6–O8", "group": "O", "length_ang": 1.737, "bond_order": 1.45, "charge": -0.75, "hydrogen_bonds_accepted": 1, "angle_from_the_leaving_atom": 77}, {"atoms": "Mo6–O9", "group": "O", "length_ang": 1.72, "bond_order": 1.6, "charge": -0.72, "hydrogen_bonds_accepted": 0, "angle_from_the_leaving_atom": 174}, {"atoms": "Mo6–F10", "group": "F", "length_ang": 1.902, "bond_order": 0.58, "charge": -0.57, "hydrogen_bonds_accepted": 0, "angle_from_the_leaving_atom": 70}], "other_changing_bonds": [{"atoms": "O3–H20", "length_ang": 1.158, "bond_order": 0.48}, {"atoms": "O12–H20", "length_ang": 1.266, "bond_order": 0.36}]}, {"point": "the products' complex", "molecules": "MoH₅O₅F + MoHO₄⁻ + H₂O", "free_energy_at_25_C_kJ_per_mol": {"ωB97M-V": -29.1, "PBE0-D3(BJ)": -21.3, "r²SCAN-D4": -43.2, "LC-ωPBE-D3(BJ)": -19.3, "CCSD(T)": -24.4, "ωB97M-V in C-PCM": -63.7}, "energy_without_thermal_terms_by_ωB97M-V_kJ_per_mol": -122.7, "centre": "Mo6", "centre's_charge": 1.92, "centre's_neighbours": [{"atoms": "Mo6–O5", "group": "O(Mo), which leaves", "length_ang": 5.35, "bond_order": 0, "charge": -0.75, "hydrogen_bonds_accepted": 1}, {"atoms": "Mo6–O7", "group": "O", "length_ang": 1.705, "bond_order": 1.73, "charge": -0.62, "hydrogen_bonds_accepted": 0}, {"atoms": "Mo6–O8", "group": "OH", "length_ang": 1.892, "bond_order": 0.83, "charge": -0.81, "hydrogen_bonds_accepted": 0}, {"atoms": "Mo6–O9", "group": "O", "length_ang": 1.709, "bond_order": 1.69, "charge": -0.64, "hydrogen_bonds_accepted": 0}, {"atoms": "Mo6–F10", "group": "F", "length_ang": 1.933, "bond_order": 0.55, "charge": -0.58, "hydrogen_bonds_accepted": 0}, {"atoms": "Mo6–O12", "group": "OH₂", "length_ang": 2.349, "bond_order": 0.2, "charge": -0.76, "hydrogen_bonds_accepted": 0}, {"atoms": "Mo6–O13", "group": "OH₂", "length_ang": 2.362, "bond_order": 0.19, "charge": -0.76, "hydrogen_bonds_accepted": 0}]}], "barrier": {"at_25_C_kJ_per_mol": {"ωB97M-V": 35.6, "PBE0-D3(BJ)": 26.1, "r²SCAN-D4": 22.8, "LC-ωPBE-D3(BJ)": 31.9, "CCSD(T)": 53.9, "ωB97M-V in C-PCM": 40.1}, "range_over_the_methods_kJ_per_mol": 31.1, "that_range_as_percent_of_ωB97M-V's_barrier": 87, "by_ωB97M-V_it_runs": "from intermediate 1 to saddle 2", "its_parts_by_ωB97M-V_kJ_per_mol": {"energy_in_a_vacuum": 38.8, "the_continuum": 15.3, "zero_point_energy": -16.9, "thermal_enthalpy": -1.2, "minus_T_times_entropy": -0.4}, "the_same_rise_by_the_structures'_B3LYP-D4_kJ_per_mol": 25.4}, "rates": [{"celsius": 25, "barrier_by_ωB97M-V_kJ_per_mol": 35.6, "log10_of_the_rate_per_second_with_1_mol_per_L_of_etchant": {"ωB97M-V": 6.6, "PBE0-D3(BJ)": 8.2, "r²SCAN-D4": 8.8, "LC-ωPBE-D3(BJ)": 7.2, "CCSD(T)": 3.3, "ωB97M-V in C-PCM": 5.8}}, {"celsius": 80, "barrier_by_ωB97M-V_kJ_per_mol": 36.1, "log10_of_the_rate_per_second_with_1_mol_per_L_of_etchant": {"ωB97M-V": 7.5, "PBE0-D3(BJ)": 9.0, "r²SCAN-D4": 9.4, "LC-ωPBE-D3(BJ)": 8.1, "CCSD(T)": 4.8, "ωB97M-V in C-PCM": 6.9}}], "net_reaction": {"about": "That bond's reaction with the neutral reagent, between separate molecules in the continuum with no explicit water, each at 1 mol/L but for water, which is pure. Against eight measured equilibria, ωB97M-V's net reactions are 28 kJ/mol (109%) too favourable for the four in which HF replaces a borate's OH, and 6 (47%) off on average for the rest. Against the NBS tables (Wagman et al., J. Phys. Chem. Ref. Data 11, Suppl. 2, 1982), ωB97M-V in SMD hydrates a lone HF 14 kJ/mol (43%) too weakly, and a water 4 kJ/mol (16%) too strongly, which by itself makes the side with HF too high.", "smiles": "F + [O]=[Mo](=[O])([OH])[O][Mo](=[O])(=[O])[OH] >> [O]=[Mo](=[O])([OH])[F] + [O]=[Mo](=[O])([OH])[OH]", "free_energy_at_25_C_kJ_per_mol": {"ωB97M-V": -15.1, "PBE0-D3(BJ)": -8.4, "r²SCAN-D4": -15.9, "LC-ωPBE-D3(BJ)": -12.6, "CCSD(T)": 0.5, "ωB97M-V in C-PCM": -13.3}, "energy_without_thermal_terms_by_ωB97M-V_kJ_per_mol": -7.0}, "other_saddles_or_held_points": {"about": "These are the structures' own B3LYP-D4 energies, with no thermal terms, above the reactants' complex. None is on the paths above.", "list": [{"between": ["the products' complex", "an intermediate with the bond whole, and a new group other than water on the metal"], "is_a_saddle": true, "energy_kJ_per_mol": 38.6, "changing_bonds_ang": ["O–Mo 3.29"]}, {"between": ["the products' complex", "a side reaction's product"], "is_a_saddle": true, "energy_kJ_per_mol": 48.0, "changing_bonds_ang": ["Mo–O 3.75", "O–Mo 2.89"]}, {"between": ["intermediate 1", "an intermediate with the bond whole, and a new group other than water on the metal"], "is_a_saddle": true, "energy_kJ_per_mol": 49.1, "changing_bonds_ang": ["O–H 1.27", "O–H 1.16", "O–H 1.02", "O–H 1.58"]}, {"between": ["an intermediate with the bond whole, and a new group other than water on the metal", "a side reaction's product"], "is_a_saddle": true, "energy_kJ_per_mol": 50.3, "changing_bonds_ang": ["Mo–O 2.83", "O–H 1.22", "O–H 1.19", "O–H 1.03", "O–H 1.54"]}]}, "starts_in_the_search": 10529, "series": ["MO₂(OH)–OMO₂OH, in which what changes is the element M", "MoO₂(OH)–OMoO₂OH with each etchant"], "structures_ang": {"the separate cluster": ["O 0.013 0.832 -2.370", "Mo 0.244 -0.690 -1.662", "O 1.974 -1.318 -1.981", "O -0.847 -1.778 -2.377", "O -0.124 -0.597 0.179", "Mo -0.273 0.577 1.640", "O 0.750 1.913 1.423", "O 0.221 -0.248 3.037", "O -2.016 1.222 1.820", "H 2.702 -0.685 -2.125", "H -2.645 0.774 2.417"], "the reactants' complex": ["O -2.439 -0.337 1.529", "Mo -2.441 -0.059 -0.192", "O -1.696 1.479 -0.527", "O -4.072 -0.038 -0.759", "O -1.484 -1.451 -1.069", "Mo 0.262 -1.992 -1.509", "O 1.265 -1.975 -0.084", "O 0.938 -0.904 -2.718", "O 0.219 -3.587 -2.150", "F 2.056 1.238 -2.585", "O 1.587 0.171 1.372", "O 0.946 2.048 -0.187", "O -0.280 0.053 3.106", "H 1.600 0.338 -2.648", "H 1.501 -0.674 0.826", "H 0.849 0.137 2.095", "H 1.347 0.961 0.727", "H -0.022 1.899 -0.330", "H 1.364 1.863 -1.054", "H -1.110 -0.059 2.572", "H -0.390 0.891 3.584"], "saddle 1": ["O -0.394 0.294 -2.059", "Mo 0.956 -0.762 -1.702", "O 2.444 0.136 -1.782", "O 0.998 -2.059 -2.840", "O 0.747 -1.439 0.064", "Mo -0.344 -1.185 1.583", "O -0.852 0.413 1.947", "O 0.059 -2.051 2.996", "O -1.884 -2.019 0.979", "F 1.846 -0.098 2.151", "O -2.834 -0.726 -1.091", "O 2.267 1.621 0.581", "O -0.243 2.321 -0.055", "H 2.550 1.176 -0.251", "H -2.340 -1.538 0.205", "H -2.019 -0.326 -1.474", "H -3.394 0.027 -0.843", "H 1.362 1.987 0.349", "H 2.056 0.698 1.427", "H -0.625 1.777 0.664", "H -0.357 1.755 -0.849"], "intermediate 1": ["O 2.131 1.320 1.767", "Mo 2.265 0.706 0.138", "O 2.553 -1.017 0.188", "O 3.596 1.483 -0.651", "O 0.682 1.057 -0.807", "Mo -1.188 1.176 -1.120", "O -1.624 2.392 -0.012", "O -1.165 1.957 -2.636", "O -0.688 -0.843 -2.192", "F -2.933 0.370 -1.352", "O 0.249 -2.399 -0.211", "O -1.301 -0.306 0.649", "O -0.308 0.760 2.905", "H 0.591 1.015 2.586", "H -0.332 -1.536 -1.577", "H -0.945 0.082 1.496", "H -0.753 1.600 3.099", "H -0.811 -1.148 0.504", "H 0.275 -3.363 -0.120", "H -1.455 -1.245 -2.629", "H 1.159 -2.061 -0.027"], "saddle 2": ["O 0.511 4.129 -0.419", "Mo 0.121 2.463 -0.263", "O -0.747 1.893 -1.748", "O -0.962 2.232 1.241", "O 1.554 1.532 -0.079", "Mo 2.543 -1.164 0.111", "O 1.445 -1.047 1.451", "O 1.675 -1.168 -1.394", "O 3.310 -2.699 0.237", "F 3.983 0.078 0.176", "O -2.434 -1.330 -0.259", "O -0.792 -0.490 -2.179", "O -1.091 -0.317 1.915", "H -1.054 1.286 1.578", "H -1.344 -0.566 2.817", "H -1.413 -0.863 -1.486", "H -2.495 -2.294 -0.179", "H -0.151 -0.617 1.797", "H 0.118 -0.792 -1.911", "H -0.779 0.760 -1.982", "H -1.999 -1.027 0.575"], "the products' complex": ["O 0.420 1.569 1.320", "Mo -0.307 0.363 2.366", "O -1.772 -0.160 1.602", "O -0.623 1.048 4.109", "O 0.772 -0.988 2.510", "Mo -0.358 0.707 -2.437", "O -1.808 0.583 -3.327", "O -0.970 1.796 -1.016", "O 0.600 1.799 -3.338", "F 0.509 -0.908 -3.050", "O 1.180 -2.111 0.004", "O -1.123 -0.991 -1.007", "O 1.482 0.424 -0.984", "H -1.304 1.732 4.233", "H 1.569 -0.521 -0.715", "H 1.128 -1.897 0.962", "H 1.661 -2.948 -0.074", "H -0.507 1.835 -0.142", "H -1.502 -0.653 -0.165", "H 1.334 0.895 -0.134", "H -0.383 -1.574 -0.715"]}, "run_times": ["search by a learned potential (OrbMol-v2) plus a model of solvation, 6 runs (10 to 21 atoms): 97 to 1,174 s each on 16 vCPUs (AMD EPYC, Intel Xeon).", "convergence of saddles, with the descents to their ends, by B3LYP-D4 in C-PCM water, in PySCF, 9 runs (21 atoms): 456 to 2,634 s each on 8 vCPUs (AMD EPYC, Intel Xeon).", "relaxation of the lowest candidates by B3LYP-D4 in C-PCM water, in PySCF, 7 runs (11 to 21 atoms): 135 to 642 s each on 8 vCPUs (AMD EPYC, Intel Xeon).", "vibrations by B3LYP-D4 in C-PCM water, in PySCF, 6 runs (11 to 21 atoms): 165 to 954 s each on 16 vCPUs (AMD EPYC, Intel Xeon).", "def2-TZVPD single points in PySCF, in four functionals in SMD water, and in ωB97M-V also in C-PCM and a vacuum, 16 runs (2 to 21 atoms): 11 to 1,843 s each on 4 vCPUs (AMD EPYC, Intel Xeon).", "relaxation of the lowest candidates by B3LYP-D4 in C-PCM water, in PySCF, 4 runs (2 to 10 atoms): 12 to 149 s each on 4 vCPUs (AMD EPYC, Intel Xeon).", "vibrations by B3LYP-D4 in C-PCM water, in PySCF, 4 runs (2 to 10 atoms): 7 to 75 s each on 4 vCPUs (AMD EPYC, Intel Xeon).", "search by a learned potential (OrbMol-v2) plus a model of solvation, 3 runs (2 to 7 atoms): 11 to 157 s each on 4 vCPUs (AMD EPYC)."]}